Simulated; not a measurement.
{"step": "Ta(NH2)(HF)* → Ta(NH2)* + HF*", "face": "ε-TaN(10-11)", "about": "Part of a network of reactions for the thermal atomic layer deposition of TaN on itself. The slab was cut from the crystal at rev-vdW-DF2's lattice (a = 5.210, c = 2.913 Å), and is 9.2 Å thick, with its lowest 58% of atoms held and N outermost. In rev-vdW-DF2 it had the lowest surface energy of 12 endings with the film's own formula, of 4 low-index faces that aren't polar, each in its smallest cell. In rev-vdW-DF2's tests of this slab with Cl, CO and an adatom, a finer k-mesh than the energies' moved an energy of adsorption by up to 0.02 eV (0.7%), a wider cell (where the site was the same) by 0.006 eV (0.3%), and more held layers by 0.03 eV (1.1%), where the percentages are of those energies' mean size. Vibrations are taken on a rigid slab, so by the reduced mass the stretch of a bond to one of its N, other than H's, can be a quarter or more too low. The film is taken to be this form of the crystal, though it may grow in another, or be amorphous.", "method": "Plane-wave PAW DFT in our DFT code. rev-vdW-DF2 made the structures and vibrations, from starts that learned potentials proposed, and r²SCAN+rVV10, optB88-vdW and RPBE are single points on those structures. optB88-vdW is close kin to rev-vdW-DF2, so their agreement shows little, and RPBE has no dispersion, so it binds large fragments too weakly. A star marks what is adsorbed. Each fragment is alone in its cell on a clean face, where a film that grows is crowded and rough. Energies are electronic, with no zero-point energy unless they say so. The slab is Ta48N48, with its lowest 56 atoms held, in a cell of 1.12 nm² by 25 Å, with a dipole correction. Its k-mesh is 2×2 shifted for structures and 3×3 shifted for energies, which are extrapolated from a Gaussian smearing of 0.2 eV. Each energy had a search for lower electronic states. rev-vdW-DF2's also tested for a magnet, and the other methods have spin only where it found one. Wavenumbers are with the slab held still, so by the reduced mass the stretch of a bond to one of its atoms is too low, by up to about half where that atom is much the lighter. Reactants and products are each at their lowest found, and apart, from runs that aren't among those timed here. Atoms count as bonded within 1.22 times the sum of their covalent radii plus 0.1 Å, and hollows of different stacking aren't told apart.", "search": "The learned potential PET-MAD began 18 scans and 40 guesses with the bonds half made, and refined the lowest, which it also tried at 24 other places. Another learned potential climbed from 32 copies of the lowest tops. DFT tried 4 of the lowest paths, and a lower one may exist. Moves between sites and conformers are taken to be faster than the step. One calculator jumped between all these structures, which is the likely cause of any warning on its trajectory's energy.", "known_errors": ["Against 15 barriers of small molecules on Ru, Rh, Ir and NiAl, derived from measurements (three are those of functionals that match molecular beams, one of them RPBE), the mean absolute error was 0.41 eV (46% of the mean size) in rev-vdW-DF2, 0.50 (55%) in r²SCAN+rVV10, 0.35 (39%) in optB88-vdW and 0.16 (18%) in RPBE. On average rev-vdW-DF2 put the 7 from the gas 0.56 eV (77%) too low, the 5 splittings on the surface 0.29 eV (31%) too low and the 3 recombinations 0.28 eV (22%) too high. In rev-vdW-DF2, 29 differences between them of over 0.2 eV (0.87 on average) were 58% off, and 86% had the right sign. So rev-vdW-DF2 missed our pass mark (0.2 eV and 25%, with differences under 50% off and 85% right in sign). RPBE met it. Trends between faces are barely tested. No measured case had a halogen, a precursor or a large ligand, or was on Mo or a silicide.", "In all 26 whole reactions that were checked against tabulated enthalpies (of metal halides, carbonyls and RuO₄), all four methods put the way from the gaseous precursor to the film too far uphill, by a mean 1.6 to 1.9 eV a molecule (47% to 57% of the mean size). Their spread doesn't show this error, and how it's shared among the steps is unknown.", "A random 162 steps were searched again on PET-MAD alone, about three times as hard and from another seed. In rev-vdW-DF2 its top was over 0.1 eV lower (about 14% of a typical barrier) in 24, and that much higher in 11. Only 10 of the lower ones were converged saddles that lead to the products, and those were at most 0.5 eV lower.", "As a test of the program alone, VASP made r²SCAN+rVV10 single points on the same structures for 1099 steps of smaller fragments without spin. Its barriers differed from our DFT code's by a mean 0.004 eV (0.6% of their mean size), and by at most 0.03."], "outcome": "The top is a saddle that was converged on DFT's forces, with a negative curvature along its mode. DFT relaxations from its two sides gave the structures before and after it. Those could stop at 0.05 eV/Å, so either may be a shelf and no true minimum.", "top_above_the_reactants_eV": {"rev-vdW-DF2": 0.21, "r²SCAN+rVV10": 0.28, "optB88-vdW": 0.2, "RPBE": 0.13, "range": "0.15 eV, 73% of their mean size (0.08 eV without RPBE)"}, "rates": {"about": "By transition-state theory, at kT/h over the highest in free energy of the top and the two sides, with no tunnelling, diffusion or count of equivalent paths. Where two fragments meet, a constant is per site, and is to be multiplied by both coverages. The adsorbate's atoms vibrate harmonically on a rigid slab, with imaginary modes and those under 50 cm⁻¹ raised to that, which understates the entropy of what is loosely bound.", "°C": [200, 300, 400], "forward": {"rev-vdW-DF2_zero_point_change_to_the_top_eV": 0.0, "rev-vdW-DF2_prefactor_over_the_top_at_300_°C_per_s": "6.3e+12", "log10_rate_constant_per_s": {"rev-vdW-DF2": [10.5, 10.9, 11.2], "r²SCAN+rVV10": [9.7, 10.3, 10.7], "optB88-vdW": [10.6, 11.0, 11.3], "RPBE": [11.4, 11.7, 11.9], "range": [1.7, 1.4, 1.2], "range_without_RPBE": [0.9, 0.7, 0.6]}}}, "in_rev-vdW-DF2": {"apart": {"Ta(NH2)(HF)*": "Ta to 2 N and 4 Ta; N to 1 Ta", "Ta(NH2)*": "Ta to 2 N and 4 Ta; N to 1 Ta"}, "along_the_path": {"before": {"eV_against_the_top_on_the_structures_mesh": -0.21, "parting_Ta1–F2_Å": 2.4, "bonded": "Ta to 2 N and 4 Ta; N to 1 Ta"}, "top": {"eV_against_the_top_on_the_structures_mesh": 0.0, "parting_Ta1–F2_Å": 3.46, "bonded": "Ta to 2 N and 4 Ta; N to 1 Ta"}, "after": {"eV_against_the_top_on_the_structures_mesh": -0.2, "parting_Ta1–F2_Å": 4.01, "bonded": "Ta to 2 N and 4 Ta; F to 1 Ta; N to 1 Ta"}}, "at_the_top": {"bonds_to_the_slab_Å": {"Ta1–N(s)": [1.98, 2.05], "Ta1–Ta(s)": [2.78, 2.83, 3.15, 3.16], "N4–Ta(s)": [2.42]}, "own_bonds_Å": {"F2–H3": 0.97, "Ta1–N4": 2.09, "N4–H5": 1.02, "N4–H6": 1.02}, "bader_charge_e": 0.55, "bader_charges_e": {"Ta1": 1.29, "F2": -0.76, "H3": 0.57, "N4": -1.3, "H5": 0.37, "H6": 0.38}, "work_function_eV": {"clean": 4.28, "with_it": 4.07}, "d_band_centre_of_the_bonded_atoms_when_clean_eV": 0.95, "largest_move_of_a_slab_atom_Å": 0.18, "wavenumbers_cm-1": "60i 82 103 117 138 184 195 244 470 524 533 563 655 702 1483 3055 3352 3434", "structure_Å": "Ta1 0.00 0.00 0.90; F2 -3.18 -0.63 2.11; H3 -3.21 -0.14 1.27; N4 0.26 1.96 1.58; H5 1.15 2.25 1.99; H6 -0.49 2.54 1.97; Ta(s) -1.72 0.10 -1.28; Ta(s) 0.27 2.69 -0.73; Ta(s) 0.30 -2.59 -0.87; N(s) 0.36 0.62 -0.94; Ta(s) 2.45 -0.03 -0.50; N(s) -1.17 -1.50 0.14"}}, "notes": ["HF* has no energy, as it relaxed to F* + H*."], "doubts": ["Some of these results are doubtful; see the notes after them."], "notes_on_the_results": {"doubts": ["No minimum was found for HF on this face, so the barrier leaves out the products. With HF as a gas they lie 0.66 eV above the reactants in rev-vdW-DF2, and 0.45 eV above this top, so freeing it takes at least that much more."]}, "run_times": ["a search for a fragment's poses with the learned potential PET-MAD (102 atoms): 937 s on 16 vCPUs (Intel Xeon).", "a search for a step's saddles with the learned potential PET-MAD (102 atoms): 1,329 s on 16 vCPUs (AMD EPYC).", "rev-vdW-DF2 search for a saddle and its ends in our DFT code, with the learned potential PET-MAD choosing the steps, 2 runs (102 atoms): 1,373 to 3,367 s each on 16 vCPUs (AMD EPYC, Intel Xeon).", "rev-vdW-DF2 relaxation of a slab in our DFT code (96 atoms): 72 s on 16 vCPUs (AMD EPYC).", "rev-vdW-DF2 single point on a slab in our DFT code, with a search for lower electronic states, 3 runs (96 to 102 atoms): 51 to 1,028 s each on 16 vCPUs (AMD EPYC, Intel Xeon).", "r²SCAN+rVV10 single point on a slab in our DFT code, with a search for lower electronic states, 2 runs (96 to 102 atoms): 514 to 619 s each on 16 vCPUs (Intel Xeon).", "optB88-vdW single point on a slab in our DFT code, with a search for lower electronic states, 2 runs (96 to 102 atoms): 78 to 118 s each on 16 vCPUs (AMD EPYC, Intel Xeon).", "RPBE single point on a slab in our DFT code, with a search for lower electronic states, 2 runs (96 to 102 atoms): 153 to 221 s each on 16 vCPUs (Intel Xeon).", "searches for saddles and their ends with a learned potential, and not DFT (102 atoms): 37 s on one shared H100.", "rev-vdW-DF2 force constants of an adsorbate by finite differences in our DFT code (102 atoms): 1,130 s on 16 vCPUs (Intel Xeon)."]}